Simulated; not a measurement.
{"formula": "AgMgPt2O6", "space_group": "Cmmm", "property": "band gap", "method": {"name": "HSE06, without phonons or spin–orbit coupling, but for the values that name the coupling", "program": "dft", "known_error": "We have no test on such magnets, and in our tests on 44 magnetic insulators of 3d metals HSE06 missed the measured gap by 0.7 eV on average."}, "notes": ["Whether the gap is direct is judged in the zone of the magnetic cell, which is twice as large as the crystal's primitive cell and folds its bands.", "That is with the moments along c, and is only an estimate, since a magnet's band edges may be other states in the two methods.", "The remaining notes are on the crystal's structure and ground state.", "r²SCAN can choose the wrong magnetic order, or give one to a crystal that really has none."], "structure": {"cell": {"a": 7.218, "b": 10.057, "c": 3.171}, "sites": [["Ag", "2a", 0, 0, 0], ["Mg", "2b", 0.5, 0, 0], ["Pt", "4f", 0.25, 0.25, 0.5], ["O", "4j", 0, 0.3477, 0.5], ["O", "8p", 0.2221, 0.1292, 0]], "relaxed_in": "r²SCAN", "starting_structure": "a calculated one, made by putting other elements into a structure from the Materials Project or the Crystallography Open Database and relaxing it with the learned potential PET-OMat"}, "values": {"band_gap_eV": 1.69, "gap_type": "indirect", "least_direct_gap_eV": 1.78, "band_gap_with_spin_orbit_eV": 1.71, "sizes_of_the_largest_moments_within_atomic_spheres_μB": {"Ag": 0.45, "O": 0.12}}, "ground_state": {"method": "r²SCAN", "program": "dft", "energy_above_hull_meV_per_atom": 40, "band_gap_eV": 0.46, "band_gap_with_spin_orbit_eV": 0.48, "magnetic_order": "antiferromagnetic"}, "notes_on_the_results": {"notes": ["The gap with spin–orbit coupling is HSE06's, plus the 0.02 eV that the coupling adds to the gap in r²SCAN on this structure."]}, "run_times": {"this_property": ["HSE06 single point with band energies (20 atoms, 36 k-points, bands at 4 k-points, spin-polarised): 80 s on 16 vCPUs (AMD EPYC)."]}}